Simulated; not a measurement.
{"formula": "Cu4HfS4", "space_group": "I-42m", "property": "Seebeck coefficient against doping and temperature", "of": {"carriers": "holes"}, "method": {"name": "Boltzmann equation at a constant relaxation time, on HSE06's bands with spin–orbit coupling, as our own script fitted them to its levels and r²SCAN's", "program": "The DFT code and BoltzTraP2 26.3.1", "known_error": "In our only tests with gaps over 1 eV in r²SCAN, on three oxides and TiCoSb, whose gaps reach 2.2 eV, it fell short of all 14 measured coefficients, typically by a third."}, "notes": ["BoltzTraP2 interpolated the bands from 207 k-points that symmetry leaves distinct, and misses further points near the edges by about 2 meV.", "Each mass is that of one parabolic band with as many holes and the same conductivity or Seebeck coefficient.", "The values without an axis are for grains of all orientations side by side.", "While one sign of carrier conducts, the coefficient depends on how the relaxation time changes with energy, and not on its length. The second set of values has scattering in proportion to the density of states, which in doped crystals missed measurements by more, nearly always falling short, and sometimes had the wrong sign.", "Doping only moves the Fermi level in the static crystal's bands, which is crude at 10²¹ per cm³. Phonon drag and polarons are left out, and whether the crystal can be so doped or so heated isn't calculated.", "The remaining notes are on the crystal's structure and ground state.", "r²SCAN puts Cu's and Ag's filled d levels too high, so such a compound's gap is typically 0.6 to 1.1 eV too narrow, and can close."], "caution": "Some of these results are doubtful; see the notes after them.", "values": {"net_doping_per_cm3": [1e+18, 1e+19, 1e+20, 1e+21], "seebeck_coefficient_microvolt_per_K": {"300 K": [684, 488, 306, 162], "600 K": [811, 613, 416, 226], "900 K": [851, 653, 455, 258]}, "seebeck_coefficient_with_scattering_by_density_of_states_microvolt_per_K": {"300 K": [532, 336, 157, 68], "600 K": [695, 497, 305, 150], "900 K": [788, 590, 394, 216]}, "seebeck_coefficient_by_axis_microvolt_per_K": {"a": {"300 K": [689, 492, 309, 160], "600 K": [811, 613, 416, 225], "900 K": [852, 654, 455, 259]}, "c": {"300 K": [674, 478, 300, 164], "600 K": [811, 613, 416, 227], "900 K": [850, 652, 454, 257]}}, "conductivity_over_relaxation_time_1e18_per_ohm_m_s": {"300 K": [0.013, 0.12, 1.2, 12], "600 K": [0.011, 0.11, 1.1, 11], "900 K": [0.0096, 0.096, 0.95, 9.3]}, "conductivity_over_relaxation_time_by_axis_1e18_per_ohm_m_s": {"a": {"300 K": [0.013, 0.13, 1.3, 13], "600 K": [0.011, 0.11, 1.1, 11], "900 K": [0.0099, 0.099, 0.99, 9.6]}, "c": {"300 K": [0.012, 0.12, 1.2, 11], "600 K": [0.01, 0.1, 1.0, 9.9], "900 K": [0.0089, 0.089, 0.89, 8.6]}}, "fermi_level_below_the_valence_band_top_eV": {"300 K": [-0.12, -0.06, 0.0, 0.09], "600 K": [-0.33, -0.21, -0.09, 0.04], "900 K": [-0.56, -0.38, -0.2, -0.01]}, "conductivity_mass_in_electron_masses": {"300 K": [2.3, 2.3, 2.3, 2.3], "600 K": [2.6, 2.6, 2.6, 2.7], "900 K": [2.9, 2.9, 3.0, 3.0]}, "seebeck_mass_in_electron_masses": {"300 K": [4.4, 4.4, 5.0, 6.8], "600 K": [5.8, 5.9, 5.9, 6.0], "900 K": [5.3, 5.3, 5.3, 5.2]}, "highest_power_factor_over_relaxation_time_1e10_W_per_m_K2_s": {"300 K": 32, "600 K": 54, "900 K": 62}, "doping_at_that_power_factor_per_cm3": {"300 K": 1e+21, "600 K": 1e+21, "900 K": 1e+21}, "seebeck_coefficient_at_that_power_factor_microvolt_per_K": {"300 K": 162, "600 K": 226, "900 K": 258}, "gap_of_these_bands_eV": 2.85}, "structure": {"cell": {"a": 5.525, "c": 10.73}, "sites": [["Cu", "4c", 0, 0.5, 0], ["Cu", "4e", 0, 0, 0.2596], ["Hf", "2a", 0, 0, 0], ["S", "8i", 0.2501, 0.2501, 0.3724]], "relaxed_in": "r²SCAN", "starting_structure": "a calculated one from the Alexandria database"}, "ground_state": {"method": "r²SCAN", "program": "dft", "energy_above_hull_meV_per_atom": 57, "magnetic_order": "none"}, "notes_on_the_results": {"notes": ["The bands are r²SCAN's, corrected by a fit to HSE06's own levels at 36 k-points. Near the edges the fit misses a point that is left out of it by about 4 meV, on average.", "The bands have a gap of 2.85 eV, against a gap of 1.89 eV in r²SCAN with spin–orbit coupling.", "Within 0.3 eV of their top, the valence bands have maxima at Γ (one valley), at a point near k = (0.42, 0.42, 0) (4 valleys, 0.08 eV lower), at Γ (one valley, 0.09 eV lower), at Γ (one valley, 0.12 eV lower) and further off at other points. Here k is in the reciprocal axes of the conventional cell. Valleys with a barrier of under 15 meV between them count as one.", "The highest power factor is sought among the dopings of 10¹⁷ to 10²¹ per cm³ that give the coefficient the carriers' own sign, and leave the Fermi level within 0.5 eV of the gap. At 300, 600 and 900 K it is still rising at one of those limits."]}, "run_times": {"this_property": ["r²SCAN+SOC single point with band energies, 5 runs (9 atoms, 75 k-points): from 16 s (bands at 113 k-points) to 44 s (bands at 26 k-points) on 16 vCPUs, summing to 2.4 min.", "r²SCAN+SOC single point with band energies (9 atoms, 75 k-points, bands at 6 k-points): 49 s on 4 vCPUs (Intel Xeon).", "Gaussian-process model of a hybrid's correction to the bands, 3 runs: 1 to 3 s each on 4 vCPUs (AMD EPYC), summing to 6 s.", "HSE06+SOC single point with band energies, 2 runs (9 atoms, 3×3×3 k-mesh, light settings): 2.5 min (bands at 12 k-points) and 4.3 min (bands at 18 k-points) on 16 vCPUs (Intel Xeon).", "BoltzTraP2, band interpolation and Boltzmann transport (9 atoms, 20 bands, 207 irreducible k-points): 7 s on 4 vCPUs (AMD EPYC).", "BoltzTraP2, band interpolation and search for valleys (9 atoms, 20 bands, 207 irreducible k-points): 3 s on 4 vCPUs (AMD EPYC).", "Together these used 2.5 vCPU-hours."]}}